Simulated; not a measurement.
{"formula": "Sr4Pd2In3", "space_group": "C2/m", "property": "electric field gradients and quadrupole couplings", "method": {"name": "r²SCAN", "program": "our DFT code", "known_error": "In our tests on 74 crystals, 83 quadrupole couplings of various elements lay typically 10% from the measured ones, and within 25% four times in five, though small ones can be far off."}, "notes": ["The gradients are for atoms at rest. Vzz is the tensor's principal value of largest size. A coupling is the size of eQVzz/h, for the isotope's tabulated quadrupole moment Q (Stone, IAEA, INDC(NDS)-0833, 2021). A site's number counts its element's sites in the structure's order.", "Spin–orbit coupling is left out, which can move the gradients at and beside In. In our tests it moved some heavy elements' by next to nothing, and Bi's in Bi₂Se₃ by over half.", "The gradient at Pd is what is left of large parts that cancel. In our repeats of gradients over 0.3 × 10²¹ V/m² that passed our other checks, our DFT code's and VASP's sizes differed by over a quarter at 3 of 36 sites of Pd and 12 of 55 of Pt."], "caution": "Some of these results are doubtful; see the notes after them.", "structure": {"cell": {"a": 17.103, "b": 4.326, "c": 8.018, "beta": 111.53}, "sites": [["Sr", "4i", 0.2265, 0, 0.1754], ["Sr", "4i", 0.4225, 0, 0.6296], ["Pd", "4i", 0.4067, 0, 0.0575], ["In", "2a", 0, 0, 0], ["In", "4i", 0.0977, 0, 0.7227]], "relaxed_in": "r²SCAN", "starting_structure": "a calculated one from the Alexandria database"}, "values": {"sites": {"Sr1": {"Vzz_1e21_V_per_m2": 5.48, "asymmetry": 0.78, "isotope": "87Sr", "quadrupole_coupling_size_MHz": 40.4, "highest_NQR_line_MHz": 6.39}, "Sr2": {"Vzz_1e21_V_per_m2": 2.93, "asymmetry": 1.0, "isotope": "87Sr", "quadrupole_coupling_size_MHz": 21.6, "highest_NQR_line_MHz": 3.3}, "Pd": {"Vzz_1e21_V_per_m2": 7.78, "asymmetry": 0.33, "isotope": "105Pd", "quadrupole_coupling_size_MHz": 124, "highest_NQR_line_MHz": 36.5}, "In1": {"Vzz_1e21_V_per_m2": 5.56, "asymmetry": 0.72, "Vzz_axis": "at 74° to its shortest bond (to Pd)", "isotope": "115In", "quadrupole_coupling_size_MHz": 104, "highest_NQR_line_MHz": 16.5}, "In2": {"Vzz_1e21_V_per_m2": 3.96, "asymmetry": 0.46, "Vzz_axis": "at 82° to its shortest bond (to Pd)", "isotope": "115In", "quadrupole_coupling_size_MHz": 73.9, "highest_NQR_line_MHz": 12.1}}}, "ground_state": {"method": "r²SCAN", "program": "our DFT code", "energy_above_hull_meV_per_atom": 79, "magnetic_order": "none"}, "notes_on_the_results": {"notes": ["By Löwdin's projections, In1's p orbital along the axis of Vzz holds 0.74 electrons, and the two across it 0.77 each on average; In2's p orbital along the axis of Vzz holds 0.75 electrons, and the two across it 0.75 each on average. These counts move charge from anions to cations, so they compare only between sites with like neighbours, and to about 0.03 electron. In our tests an imbalance of under 0.2 electron followed the gradient poorly.", "At Sr1, Sr2 and Pd, a coarser mesh of k-points may change the gradient by up to a quarter, or by 0.04 × 10²¹ V/m² where it is small.", "Where the asymmetry is near 1, Vzz's sign and axis say little."]}, "run_times": {"this_property": ["Our DFT code, r²SCAN single point with electric field gradients, 2 runs (9 atoms): 19 s (768 k-points) and 37 s (1,536 k-points) on 16 vCPUs (AMD EPYC).", "Our DFT code, r²SCAN single point (9 atoms, 405 k-points): 16 s on 16 vCPUs (AMD EPYC).", "Together these used 19 vCPU-minutes."]}}